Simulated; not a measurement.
{"formula": "PdNb4Se8", "space_group": "P6_3/mmc", "property": "relaxed structure and formation energy", "method": {"name": "r²SCAN", "program": "dft", "known_error": "On compounds other than oxides and halides in our tests, it missed measured formation enthalpies by 0.06 eV per atom and volumes by 1.6% on average. Its competing phases and elements may have used any of our builds. Put on one zero, their energies agreed within 0.13 meV per atom in nine of ten, but about one magnetic run in fifty ended in another state."}, "notes": ["A learned potential took the relaxation's first steps, and DFT finished it. No distortion of lower symmetry was looked for, except any that an order of spins or orbitals brings, so the crystal may be unstable against one.", "The hull is built from a list of measured and predicted phases of these elements, in the same method. Most of those were relaxed by a learned potential and then loosely by DFT, which in a few left the potential's cell as it was.", "In our tests the cohesive energies of 22 transition metals missed by 0.4 eV per atom on average, and a compound carries its elements' errors in proportion.", "The states at the Fermi level are averaged over about 0.1 eV.", "A label such as Nb1 counts that element's sites, in the structure's order.", "Our list of phases has no other structure of this formula, so none was compared."], "structure": {"cell": {"a": 7.005, "c": 12.871}, "sites": [["Pd", "2a", 0, 0, 0], ["Nb", "2b", 0, 0, 0.25], ["Nb", "6h", 0.4891, 0.9782, 0.25], ["Se", "4f", "1/3", "2/3", 0.1135], ["Se", "12k", 0.1694, 0.3388, 0.6249]], "relaxed_in": "r²SCAN", "before_relaxation": {"source": "a guess, made by putting other elements into another crystal's structure, and relaxing or resizing it with learned potentials", "space_group": "P6_3/mmc", "cell": {"a": 7.007, "c": 12.862}, "sites": [["Pd", "2a", 0, 0, 0], ["Nb", "2b", 0, 0, 0.25], ["Nb", "6h", 0.4901, 0.9802, 0.25], ["Se", "4f", "1/3", "2/3", 0.1141], ["Se", "12k", 0.1697, 0.3394, 0.6238]]}}, "values": {"formation_energy_eV_per_atom": -0.94, "energy_above_hull_meV_per_atom": 0, "cohesive_energy_eV_per_atom": 4.79, "band_gap_eV": 0.0, "states_at_fermi_level_per_eV_per_atom": 0.66, "unenhanced_sommerfeld_coefficient_mJ_per_K2_per_mol_of_atoms": 1.56, "density_g_per_cm3": 6.74, "volume_Å3_per_atom": 21.04, "magnetic_order": "none", "dimensions_of_bonding": 3, "is_polar": false, "nearest_neighbours_Å": {"Nb–Se": 2.58, "Pd–Se": 2.61}, "neighbours": {"Pd": "6 Se at 2.61 Å and 2 Nb at 3.22 Å [PdSe₆ octahedron, angles 86 to 94°]", "Nb1": "6 Se at 2.61 Å, 2 Pd at 3.22 Å and 6 Nb at 3.50 Å [NbSe₆ trigonal prism]", "Nb2": "6 Se (2 at 2.58 and 4 at 2.63 Å) and 4 Nb (2 at 3.27 and 2 at 3.50 Å) [NbSe₆ trigonal prism]", "Se1": "3 Nb at 2.58 Å", "Se2": "1 Pd at 2.61 Å and 3 Nb (1 at 2.61 and 2 at 2.63 Å)"}, "lowest_mixture_of_other_formulas": [{"formula": "NbSe2", "space_group": "P6_3/mmc", "share_of_atoms": 0.875, "formation_energy_eV_per_atom": -1.006, "structure_is_from": "the Materials Project"}, {"formula": "NbPd8", "space_group": "I4/mmm", "share_of_atoms": 0.073, "formation_energy_eV_per_atom": -0.299, "structure_is_from": "OQMD"}, {"formula": "Nb2Pd3Se8", "space_group": "Pbam", "share_of_atoms": 0.053, "formation_energy_eV_per_atom": -0.727, "structure_is_from": "the Materials Project"}], "energy_above_that_mixture_meV_per_atom": 0}, "notes_on_the_results": {"notes": ["Through its 6 Se, Pd shares faces with 2 Nb, and corners with 12 Nb. Through its 6 Se, Nb1 shares faces with 2 Pd, and edges with 6 Nb. Through its 6 Se, Nb2 shares edges with 6 Nb, and corners with 4 Pd.", "The formation energy is relative to fcc Pd (ferromagnetic in r²SCAN, unlike the real metal; the moments lower that metal by about 10 meV per Pd atom), bcc Nb and trigonal Se.", "The relaxed crystal is itself among the listed phases, one built by analogy with a form of NiNb₄S₈.", "No lower state came from starting with parallel or opposed spins. The first, coarse run had moments, which died in the relaxation."]}, "run_times": {"relaxation_and_ground_state": ["The learned potential PET-MAD, first guess at the structure, which DFT may not use (26 atoms): 15 s on 4 vCPUs (AMD EPYC).", "r²SCAN single point, 4 runs (26 atoms): from 27 s (75 k-points, light settings) to 75 s (32 k-points, spin-polarised) on 4 vCPUs (Intel Xeon), summing to 3.2 min.", "r²SCAN single point, 8 runs: from 8 s (26 atoms, 75 k-points, spin-polarised, light settings) to 1.7 min (52 atoms, 54 k-points, spin-polarised, light settings) on 16 vCPUs, summing to 6.0 min.", "r²SCAN relaxation, 2 runs (26 atoms, 81 k-points, spin-polarised, 6 steps): 38 to 68 s each on 16 vCPUs.", "r²SCAN single point with band energies (26 atoms, 108 k-points, bands at 60 k-points): 32 s on 16 vCPUs (Intel Xeon).", "Together these used 2.5 vCPU-hours."]}}